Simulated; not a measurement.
{"formula": "Ba2SrAu3", "space_group": "P-3m1", "property": "Mössbauer parameters", "of": {"nucleus": "197Au"}, "method": {"name": "r²SCAN", "program": "dft", "known_error": "Those of linear gold(I) were 11 to 38% too small, and those of square-planar gold(III) up to 1.9 mm/s off, most of all where the measured one is near zero."}, "notes": ["Spin–orbit coupling is left out, which can move the gradients at and beside Au. In our tests it moved some heavy elements' by next to nothing, and Bi's in Bi₂Se₃ by over half.", "The line was fitted to shifts from −1.47 to +2.45 mm/s, so one outside that range may be further off."], "caution": "Some of these results are doubtful; see the notes after them.", "values": {"sites": {"Au1": {"isomer_shift_mm_per_s": null, "quadrupole_splitting_mm_per_s": 0.66, "Vzz_1e21_V_per_m2": 6.19, "asymmetry": 0, "Vzz_axis": "along c (towards a neighbouring Ba)"}, "Au2": {"isomer_shift_mm_per_s": null, "quadrupole_splitting_mm_per_s": 0.24, "Vzz_1e21_V_per_m2": 2.27, "asymmetry": 0, "Vzz_axis": "along c (along its bonds to Ba and Sr)"}, "Au3": {"isomer_shift_mm_per_s": null, "quadrupole_splitting_mm_per_s": -0.82, "Vzz_1e21_V_per_m2": -7.76, "asymmetry": 0, "Vzz_axis": "along c (along its bonds to Ba and Sr)"}}}, "structure": {"cell": {"a": 5.562, "c": 13.624}, "sites": [["Ba", "1a", 0, 0, 0], ["Ba", "1b", 0, 0, 0.5], ["Ba", "2d", "1/3", "2/3", 0.1698], ["Sr", "2d", "1/3", "2/3", 0.6636], ["Au", "2c", 0, 0, 0.255], ["Au", "2d", "1/3", "2/3", 0.4165], ["Au", "2d", "1/3", "2/3", 0.9106]], "relaxed_in": "r²SCAN", "starting_structure": "a calculated one from the Alexandria database"}, "ground_state": {"method": "r²SCAN", "program": "dft", "energy_above_hull_meV_per_atom": 45, "magnetic_order": "none"}, "notes_on_the_results": {"notes": ["The parameters are for atoms at rest. Velocities are for the γ ray of 77.3 keV. The splitting has the sign of eQVzz, for the ground level's tabulated quadrupole moment Q of +547 mb (Stone, IAEA, INDC(NDS)-0833, 2021). A site's number counts its element's sites in the structure's order.", "At Au1 the isomer shift comes out as +7.16 mm/s.", "At Au1, a coarser mesh of k-points changes the quadrupole splitting by 0.05 mm/s.", "At Au2 the isomer shift comes out as +7.12 mm/s.", "At Au3 the isomer shift comes out as +7.49 mm/s.", "At Au3, a coarser mesh of k-points changes the quadrupole splitting by 0.07 mm/s.", "By Löwdin's projections in the DFT code, Au1's d orbitals hold 9.72 electrons, and dxy + dx²−y² − (dxz + dyz)/2 − dz² is 0.00, with z along the axis of Vzz; Au2's d orbitals hold 9.72 electrons, and dxy + dx²−y² − (dxz + dyz)/2 − dz² is 0.00, with z along the axis of Vzz; Au3's d orbitals hold 9.72 electrons, and dxy + dx²−y² − (dxz + dyz)/2 − dz² is 0.00, with z along the axis of Vzz. These counts move charge from anions to cations, so they compare only between sites with like neighbours, and to about 0.03 electron. A positive imbalance makes Vzz more positive, but uneven p orbitals, which aren't counted, often outweigh it.", "The isomer shift is against a source in Pt, from the density at the nucleus by a straight line that is fitted to the measured shifts of 12 sites. It misses those by nearly a fifth of their range, so the shift isn't given as a value."]}, "run_times": {"this_property": ["r²SCAN single point with electric field gradients (12 atoms, 576 k-points): 48 s on 4 vCPUs (Intel Xeon).", "r²SCAN single point with electric field gradients on a coarser k-mesh as a check (12 atoms, 243 k-points): 37 s on 4 vCPUs (Intel Xeon).", "r²SCAN single point (12 atoms, 243 k-points): 35 s on 4 vCPUs (AMD EPYC).", "Together these used 8.0 vCPU-minutes."]}}